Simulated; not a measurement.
{"property": "formation energy and charge levels of a defect in a 2D semiconductor or insulator", "host": "monolayer PdSe₂ (pentagonal)", "formula": "PdSe2", "defect": "an adatom of Y", "symbol": "Y_ad", "series": ["Adatoms on monolayer PdSe₂, with what is put in changing", "Monolayers with Y as an adatom, with the host changing"], "method": "Plane-wave PAW DFT in our DFT code, on a free-standing monolayer that repeats only in its plane, with no symmetry and no vibrations. r²SCAN+rVV10 made 120 rough relaxations in a cell of 48 sites at one k-point, from different sites, remade bonds, random moves and net spins, and from the lowest neutral shapes among 120 relaxations in a learned potential. The search had no starts from the learned potential PET-MAD. In 3,051 other cases its starts gave a neutral form over 0.1 eV (4% of a typical gap) below the other first starts' in 1.0%, and such a form of another defect in 2.4%. That test covered only neutral states. r²SCAN+rVV10 relaxed the lowest few at each charge in the main cell of 72 sites at Γ, and HSE06, which has no dispersion here, relaxed the lowest few of those, and each charge's shape at the next. r²SCAN+rVV10 also tried HSE06's lowest. rev-vdW-DF2 relaxed only r²SCAN+rVV10's lowest, or failing that HSE06's. Each of these three functionals has its own lattice, which is held. Forces were brought under 0.025 eV/Å. The charges from −2 to +2 were tried. The screened hybrid is a single point on HSE06's structure. It is r²SCAN with a share of exact exchange that follows the sheet's calculated screening, from 7% at short range to 100% at long range. Spin–orbit coupling is only in the values that name it, which are single points with any moment along the normal. Each listed charge's lowest state in the main cell was tested by our DFT code's search for lower electronic states. A charged cell is corrected to a lone defect by our own form of the dielectric-slab correction (after Komsa and others, Phys. Rev. X 4, 031044), with r²SCAN+rVV10's static polarisabilities and the far atoms' potentials.", "lab_check_and_known_error": "This kind missed its lab check for levels, sites and ionisation energies, and passed it for the type of doping. The levels were measured by tunnelling in Mo and W dichalcogenides on substrates, while these sheets are free, and are themselves uncertain by 0.1 to 0.35 eV. With spin–orbit shifts added, HSE06's one-electron levels missed 21 measured depths by 0.30 eV on average (14% of the gap, against a mark of 10%), mostly by being shallower, and ordered 87% of clearly different pairs rightly. Its charge transition levels missed 12 by 0.29 eV (15%), the screened hybrid's by 0.27 (14%), and both ordered only 55% rightly. HSE06 had the measured type of doping in 24 of 26 cases, and the site, shape or spin in 10 of 14, some of them measured on thicker crystals, and two hosts' ionisation energies missed by 3% on average. Before doubtful measurements were set aside those were 25 of 29, 10 of 15 and, for three hosts, 6%. No formation energy was checked against a measurement. In r²SCAN+rVV10, and mostly in Mo and W dichalcogenides, a cell about twice as large moved formation energies and levels by 0.02 eV on average (under 1% of the mean energy or gap), though a shallow carrier's can move by 0.2. In that functional VASP repeated 49 formation energies to 0.02 eV on average (0.7% of their mean size), and 99 levels to under 0.01 eV (0.3% of the gap). In 59 cases from across this kind, a search with three times the starts found an HSE06 state that was over 0.1 eV lower (4% of a typical gap) at 10 of 195 charges, by up to 0.85 eV, though at none in a Mo or W dichalcogenide.", "definitions": "A defect counts as named while its guests stay near their sites and no other atom leaves its own by most of a bond. Other defects of the same atoms, such as swaps, weren't searched in full. Charge transition levels are thermodynamic, between the lowest shapes and spins found at each charge, and include the weakly screened energy of charging a sheet in vacuum. Of the band gaps, only the screened hybrid's and G₀W₀'s have that energy too, so a level just beyond another method's edge (a negative depth) can be inside a free sheet's gap. The screened hybrid's depths can be a few tenths of an eV too large, as its gap is mostly wider than G₀W₀'s and lacks spin–orbit coupling. A substrate or a dielectric would narrow the gap, and make donors and acceptors shallower. A carrier spreads over the cell if its mean weight on the outer half of the atoms is over 60% of that on all. A charge that is only such a carrier isn't counted, and a method that doesn't hold a charge has no value for its levels. A defect that is positive at mid-gap acts as a donor, and one that is negative as an acceptor, while a neutral one may still be a deep trap. There two charges are given where a level lies within 0.1 eV, and a neutral defect's spread carrier counts as given up. The screening length is 2π times the in-plane polarisability. One-electron levels are Kohn–Sham eigenvalues above that method's valence band, aligned by the far atoms with no charge correction. They're among the ten bands on either side of the last filled one, less those that spread over the cell. Without spin or spin–orbit coupling each holds two electrons. HSE06's solid reservoirs have r²SCAN+rVV10's cells, which are scaled to its own minimum unless they hold layers, chains or molecules. In a limit that is rich in one of the host's elements, the monolayer sets the other's, and no further compound is considered. A method in which the monolayer is unstable against its elements has no such limits. Heights count from the bent sheet, and nearest atoms are in Å from the defect's middle, with z along the normal. Moments are Hirshfeld's. A small v is a vacancy.", "notes": ["HSE06 suits metals poorly, so its formation energies that rest on metallic Pd are less sure, though the levels don't rest on that. In HSE06, r²SCAN+rVV10 and rev-vdW-DF2 that metal has a cohesion of about 3.0, 4.4 and 4.0 eV an atom.", "Y_ad(+1) bends or strains the whole cell, so its energy depends on the cell's size.", "Y_ad(0) is counted, in r²SCAN+rVV10 and the runs that start from it, with another shape. There: One Se lies 1.21 Å outwards and 0.70 Å sideways from a site of Se, with 2 Pd at 2.50 Å and 1 Y at 2.64 Å. From it, that site's other neighbours are 1 Se at 4.36 Å. One Y lies 0.66 Å beyond the sheet's outer plane of atoms, in line with a site of Se on the sheet's far side along the normal, with 5 Se at 2.64, 2.66, 2.77, 3.41 and 3.68 Å and 4 Pd at 2.86, 2.90, 3.35 and 3.84 Å. Of the host's atoms, these have drawn apart: Se–Se from 2.39 to 2.98 Å. The sheet bends by 0.7 Å across the cell.", "Y_ad(-1) bends or strains the whole cell, so its energy depends on the cell's size.", "In r²SCAN+rVV10 the level to the charge +2 lies well inside the valence band, and isn't listed.", "In HSE06 the level to the charge -2 lies well inside the conduction band, and isn't listed."], "host_values": {"lattice_constants_Å": {"HSE06": [5.681, 5.846], "r²SCAN+rVV10": [5.642, 5.846], "rev-vdW-DF2": [5.678, 5.882]}, "bonds_in_HSE06_Å": {"Se–Se": [2.37], "Pd–Se": [2.43, 2.44]}, "band_gap_eV": {"HSE06": 2.21, "screened hybrid": 2.8, "r²SCAN+rVV10": 1.61, "rev-vdW-DF2": 1.39, "r²SCAN+rVV10 with spin–orbit coupling": 1.6, "G₀W₀ from r²SCAN, on HSE06's structure": 2.54}, "valence_band_from_the_vacuum_eV": {"HSE06": -5.97, "screened hybrid": -6.3, "r²SCAN+rVV10": -5.61, "rev-vdW-DF2": -5.6, "r²SCAN+rVV10 with spin–orbit coupling": -5.61}, "static_screening_length_in_r²SCAN+rVV10_Å": 28.5, "formation_energy_eV_per_formula_unit": {"HSE06": -1.3, "r²SCAN+rVV10": -0.51, "rev-vdW-DF2": -0.38}}, "formation_energy_when_neutral_eV": {"caution": "Some of these results are doubtful; see the notes after them.", "from hcp Y": {"HSE06": -1.52, "r²SCAN+rVV10": -1.76, "rev-vdW-DF2": -1.53}, "notes_on_the_results": {"caution": ["In HSE06 the neutral adatom has moved one of the sheet's atoms 1.3 Å off its site, so this isn't a plain adatom's value. At the charge 0, r²SCAN+rVV10 has another shape or spin than HSE06, and rev-vdW-DF2 starts from that. The defect bends or strains the whole cell, so its energies depend on the cell's size, and a substrate would change them."]}}, "energy_released_as_the_free_neutral_atom_joins_the_sheet_eV": {"HSE06": 5.47, "r²SCAN+rVV10": 6.06, "rev-vdW-DF2": 5.76}, "charge_with_the_Fermi_level_at_mid_gap": {"HSE06": "0", "screened hybrid": "0", "r²SCAN+rVV10": "0", "rev-vdW-DF2": "0"}, "charges_stable_within_the_gap": {"HSE06": [1, 0, -1], "screened hybrid": [1, 0, -1]}, "charge_transition_levels": [{"transition": "(+1/0)", "caution": "Some of these results are doubtful; see the notes after them.", "from_the_vacuum_eV": {"HSE06": -5.21, "screened hybrid": -5.21, "r²SCAN+rVV10": -5.22, "rev-vdW-DF2": -5.27, "r²SCAN+rVV10 with spin–orbit coupling": -5.22}, "above_the_valence_band_eV": {"HSE06": 0.77, "screened hybrid": 1.09, "r²SCAN+rVV10": 0.4, "rev-vdW-DF2": 0.33, "r²SCAN+rVV10 with spin–orbit coupling": 0.39}, "below_the_conduction_band_eV": {"HSE06": 1.44, "screened hybrid": 1.71, "r²SCAN+rVV10": 1.21, "rev-vdW-DF2": 1.06, "r²SCAN+rVV10 with spin–orbit coupling": 1.22}, "notes_on_the_results": {"caution": ["In HSE06 the neutral adatom has moved one of the sheet's atoms 1.3 Å off its site, so this isn't a plain adatom's value. At the charge 0, r²SCAN+rVV10 has another shape or spin than HSE06, and rev-vdW-DF2 starts from that."]}}, {"transition": "(0/-1)", "caution": "Some of these results are doubtful; see the notes after them.", "from_the_vacuum_eV": {"HSE06": -4.19, "screened hybrid": -4.3, "r²SCAN+rVV10": -4.24, "rev-vdW-DF2": -4.39, "r²SCAN+rVV10 with spin–orbit coupling": -4.24}, "above_the_valence_band_eV": {"HSE06": 1.79, "screened hybrid": 2.0, "r²SCAN+rVV10": 1.38, "rev-vdW-DF2": 1.21, "r²SCAN+rVV10 with spin–orbit coupling": 1.37}, "below_the_conduction_band_eV": {"HSE06": 0.42, "screened hybrid": 0.8, "r²SCAN+rVV10": 0.23, "rev-vdW-DF2": 0.18, "r²SCAN+rVV10 with spin–orbit coupling": 0.24}, "notes_on_the_results": {"caution": ["In HSE06 the neutral adatom has moved one of the sheet's atoms 1.3 Å off its site, so this isn't a plain adatom's value. At the charge 0, r²SCAN+rVV10 has another shape or spin than HSE06, and rev-vdW-DF2 starts from that."]}}], "agreement_of_the_methods": "HSE06, r²SCAN+rVV10 and rev-vdW-DF2 agree on the sign of the formation energy from the elements, and span 0.24 eV, or 14% of the largest. HSE06, screened hybrid, r²SCAN+rVV10 and rev-vdW-DF2 agree on its charge at mid-gap. From the vacuum, the 4 functionals' (+1/0) levels span 0.06 eV, or 3% of HSE06's gap. From the vacuum, the 4 functionals' (0/-1) levels span 0.20 eV, or 9% of HSE06's gap.", "states": [{"charge": 1, "method": "HSE06", "net_spin_μB": 0, "structure": "One Se lies 1.16 Å outwards and 0.71 Å sideways from a site of Se, with 2 Pd at 2.49 and 2.52 Å and 1 Y at 2.62 Å. From it, that site's other neighbours are 1 Se at 4.43 Å. One Y lies 0.51 Å beyond the sheet's outer plane of atoms, in line with a site of Se on the sheet's far side along the normal, with 5 Se at 2.62 (×2), 3.28, 3.33 and 3.42 Å and 4 Pd at 2.76, 2.94, 3.53 and 3.60 Å. The sheet bends by 0.6 Å across the cell.", "Bader_charges_e": ["Se -0.66", "Y +1.88"], "one_electron_levels_in_the_gap_eV": {"HSE06": ["1.70: empty, 56% on Se, 37% on Pd, 7% on Y", "1.82: empty, 58% on Se, 39% on Pd", "2.05 (×2): empty, 56% on Se, 40% on Pd"], "r²SCAN+rVV10 with spin–orbit coupling": ["1.12 (×2): empty", "1.23 (×2): empty", "1.42 (×2): empty"]}, "charge_correction_eV": 0.71, "nearest_atoms": ["Se 0.82 -0.65 2.12", "Y -1.06 0.90 1.17", "Pd -0.21 -2.51 0.77", "Pd 2.45 0.38 0.54", "Se -1.07 1.19 -1.43", "Pd -3.28 0.48 -0.41", "Pd -0.44 3.37 -0.30", "Se 2.00 -3.36 1.29", "Se -2.33 -1.77 -0.34", "Se 1.68 2.68 0.90", "Se 3.02 -1.85 -0.23", "Se -3.81 2.74 0.31"]}, {"charge": 0, "method": "HSE06", "net_spin_μB": 1, "structure": "One Pd lies 1.25 Å along the normal and 0.29 Å sideways from a site of Pd, with 3 Se at 2.46, 2.48 and 2.54 Å and 1 Y at 2.76 Å. From it, that site's other neighbours are 1 Se at 3.94 Å. One Y lies 0.02 Å beyond the sheet's outer plane of atoms, in a hollow, with 4 Se at 2.68, 2.70, 2.88 and 3.18 Å and 3 Pd at 2.76, 3.04 and 3.44 Å. Of the host's atoms, these have drawn apart: Se–Se from 2.37 to 4.21 Å. The sheet bends by 0.9 Å across the cell.", "largest_moments_μB": ["Pd 0.48", "Se 0.22", "Se 0.10", "Se 0.05"], "Bader_charges_e": ["Pd -0.02", "Y +1.89"], "one_electron_levels_in_the_gap_eV": {"HSE06": ["0.51: up, filled, 61% on Se, 37% on Pd", "2.06: up, empty, 55% on Se, 42% on Pd", "1.83: down, empty, 48% on Pd, 47% on Se", "2.08: down, empty, 55% on Se, 42% on Pd"], "r²SCAN+rVV10 with spin–orbit coupling": ["0.35: filled", "1.14: empty", "1.40 (×2): empty", "1.44: empty", "1.57 (×2): empty"]}, "nearest_atoms": ["Pd 0.06 0.63 -1.65", "Y 0.12 -1.10 0.50", "Se -0.64 2.52 -0.21", "Se 2.40 1.37 -1.70", "Se 0.57 -1.82 -2.04", "Se -0.90 -3.35 1.59", "Se -2.51 -0.18 1.24", "Pd 2.60 -2.42 -0.67", "Se 3.11 -0.14 -0.01", "Pd -3.02 -2.49 0.60", "Se -3.56 0.95 -0.60", "Se 0.57 4.20 -1.39"], "next_states_found": [{"higher_by_eV": {"HSE06": 0.03}, "net_spin_μB": 1, "structure": "One Se lies 1.22 Å outwards and 0.76 Å sideways from a site of Se, with 2 Pd at 2.50 Å and 1 Y at 2.63 Å. From it, that site's other neighbours are 1 Se at 4.44 Å. One Y lies 0.63 Å beyond the sheet's outer plane of atoms, in line with a site of Se on the sheet's far side along the normal, with 5 Se at 2.63, 2.65, 2.75, 3.54 and 3.58 Å and 4 Pd at 2.90, 2.94, 3.34 and 3.73 Å. Of the host's atoms, these have drawn apart: Se–Se from 2.37 to 2.98 Å. The sheet bends by 0.7 Å across the cell."}, {"higher_by_eV": {"HSE06": 0.22}, "net_spin_μB": 1, "structure": "One Se lies 1.10 Å outwards and 0.57 Å sideways from a site of Se, with 2 Pd at 2.48 and 2.52 Å and 1 Y at 2.67 Å. From it, that site's other neighbours are 1 Se at 4.43 Å. One Y lies 0.32 Å beyond the sheet's outer plane of atoms, in a hollow, with 5 Se at 2.62, 2.67, 3.00, 3.23 and 3.53 Å and 4 Pd at 2.66, 3.03, 3.47 and 3.80 Å. The sheet bends by 0.7 Å across the cell."}]}, {"charge": -1, "method": "HSE06", "net_spin_μB": 0, "structure": "One Se lies 1.35 Å outwards and 0.84 Å sideways from a site of Se, with 2 Pd at 2.50 Å and 1 Y at 2.63 Å. From it, that site's other neighbours are 1 Se at 4.55 Å. One Se lies 0.76 Å outwards and 0.64 Å sideways from a site of Se, with 2 Pd at 2.50 and 2.53 Å and 1 Y at 2.69 Å. From it, that site's other neighbours are 1 Se at 3.65 Å. One Y lies 0.68 Å beyond the sheet's outer plane of atoms, in line with a site of Se on the sheet's far side along the normal, with 5 Se at 2.63, 2.66, 2.69, 3.40 and 3.66 Å and 4 Pd at 2.90, 3.03, 3.28 and 3.57 Å. Those two sites are 3.34 Å apart, in one plane of atoms. The sheet bends by 0.7 Å across the cell.", "Bader_charges_e": ["Se -0.64", "Se -0.61", "Y +1.85"], "one_electron_levels_in_the_gap_eV": {"HSE06": ["0.12: filled, 68% on Se, 31% on Pd", "0.98: filled, 81% on Se, 18% on Pd", "2.00: empty, 57% on Se, 42% on Pd"], "r²SCAN+rVV10 with spin–orbit coupling": ["0.12 (×2): filled", "0.84 (×2): filled", "1.37 (×2): empty"]}, "charge_correction_eV": 0.65, "nearest_atoms": ["Se 0.44 -1.46 2.57", "Se 0.88 1.97 1.58", "Y -1.23 0.30 1.55", "Pd 1.97 -0.22 1.05", "Pd -0.56 -3.17 1.05", "Pd -0.76 2.75 -0.19", "Se -1.41 0.50 -1.10", "Se 2.93 3.51 -1.02", "Pd -3.60 -0.10 -0.06", "Se 3.92 0.65 -0.22", "Se 1.67 -4.02 1.46", "Se -2.66 -2.34 -0.04", "Se 2.62 -2.35 0.06", "Se -0.02 4.94 0.55", "Pd 4.92 2.83 0.18", "Se -4.13 2.21 0.40", "Pd 2.17 5.68 -0.21"], "next_states_found": [{"higher_by_eV": {"HSE06": 0.2}, "net_spin_μB": 0, "structure": "One Pd lies 1.52 Å along the normal and 0.42 Å sideways from a site of Pd, with 3 Se at 2.45, 2.51 and 2.62 Å and 1 Y at 2.60 Å. From it, that site's other neighbours are 1 Se at 4.21 Å. One Se lies 1.39 Å outwards and 0.24 Å sideways from a site of Se, with 2 Pd at 2.51 and 2.62 Å and 1 Y at 2.67 Å. From it, that site's other neighbours are 1 Se at 4.18 Å. One Y lies 0.30 Å from the sheet's middle plane, in a hollow, with 3 Pd at 2.60, 3.13 and 3.45 Å and 5 Se at 2.67, 2.77, 2.90, 3.23 and 3.50 Å. Those two sites are 2.43 Å apart. The sheet bends by 0.8 Å across the cell."}, {"higher_by_eV": {"HSE06": 0.4}, "net_spin_μB": 2, "structure": "One Se lies 1.25 Å outwards and 0.72 Å sideways from a site of Se, with 2 Pd at 2.49 Å and 1 Y at 2.66 Å. From it, that site's other neighbours are 1 Se at 4.69 Å. One Y lies 0.37 Å beyond the sheet's outer plane of atoms, in line with a site of Se on the sheet's far side along the normal, with 5 Se at 2.66 (×2), 2.83, 3.22 and 3.53 Å and 4 Pd at 2.76, 2.97, 3.34 and 3.58 Å. Of the host's atoms, these have drawn apart: Se–Se from 2.37 to 2.94 Å. The sheet bends by 0.8 Å across the cell."}]}], "lowest_neutral_shapes_of_the_search": [{"method": "r²SCAN+rVV10, roughly, in the small cell", "above_the_lowest_eV": 0.0, "net_spin_μB": 1, "structure": "One Se lies 1.23 Å outwards and 0.75 Å sideways from a site of Se, with 2 Pd at 2.50 Å and 1 Y at 2.64 Å. From it, that site's other neighbours are 1 Se at 4.44 Å. One Y lies 0.60 Å beyond the sheet's outer plane of atoms, in line with a site of Se on the sheet's far side along the normal, with 5 Se at 2.64, 2.66, 2.78, 3.45 and 3.59 Å and 4 Pd at 2.85, 2.92, 3.34 and 3.74 Å. Of the host's atoms, these have drawn apart: Se–Se from 2.39 to 2.95 Å. The sheet bends by 0.6 Å across the cell."}, {"method": "r²SCAN+rVV10, roughly, in the small cell", "above_the_lowest_eV": 0.01, "net_spin_μB": 1, "structure": "One Se lies 1.15 Å outwards and 0.64 Å sideways from a site of Se, with 2 Pd at 2.50 Å and 1 Y at 2.65 Å. From it, that site's other neighbours are 1 Se at 4.21 Å. One Y lies 0.70 Å beyond the sheet's outer plane of atoms, in line with a site of Se on the sheet's far side along the normal, with 4 Se at 2.66 (×2), 2.77 and 3.29 Å and 3 Pd at 2.86, 2.88 and 3.41 Å. Of the host's atoms, these have drawn apart: Se–Se from 2.39 to 2.98 Å. The sheet bends by 0.5 Å across the cell."}, {"method": "r²SCAN+rVV10, roughly, in the small cell", "above_the_lowest_eV": 0.11, "net_spin_μB": 1, "structure": "One Pd lies 1.21 Å along the normal and 0.28 Å sideways from a site of Pd, with 3 Se at 2.46 (×2) and 2.53 Å and 1 Y at 2.74 Å. From it, that site's other neighbours are 1 Se at 3.89 Å. One Y lies 0.06 Å beyond the sheet's outer plane of atoms, in a hollow, with 4 Se at 2.69, 2.71, 2.89 and 3.11 Å and 3 Pd at 2.74, 3.02 and 3.42 Å. Of the host's atoms, these have drawn apart: Se–Se from 2.39 to 4.15 Å. The sheet bends by 0.8 Å across the cell."}, {"method": "r²SCAN+rVV10, roughly, in the small cell", "above_the_lowest_eV": 0.35, "net_spin_μB": 1, "structure": "One Se lies 1.17 Å outwards and 0.63 Å sideways from a site of Se, with 2 Pd at 2.50 and 2.54 Å and 1 Y at 2.67 Å. From it, that site's other neighbours are 1 Se at 4.48 Å. One Y lies 0.35 Å beyond the sheet's outer plane of atoms, in a hollow, with 5 Se at 2.63, 2.67, 3.08, 3.22 and 3.41 Å and 4 Pd at 2.68, 2.98, 3.50 and 3.67 Å. The sheet bends by 0.7 Å across the cell."}], "run_times": ["r²SCAN+rVV10 single point in our DFT code (48 atoms): 26 s on 4 vCPUs (AMD EPYC).", "r²SCAN+rVV10 rough relaxations of the search, up to eight in turn, in our DFT code, 20 runs (49 atoms): 288 to 5,419 s each on 4 vCPUs (AMD EPYC 9755).", "relaxations with a learned potential, and not DFT (49 atoms): 7 s on one shared H100.", "r²SCAN+rVV10 single point in our DFT code, 6 runs (72 to 73 atoms): 30 to 172 s each on 16 vCPUs (AMD EPYC, AMD EPYC 9755).", "r²SCAN+rVV10 relaxation in our DFT code, 18 runs (73 atoms): 116 to 608 s each on 16 vCPUs (AMD EPYC 9755, Intel Xeon 6975P-C).", "HSE06 single point in our DFT code (72 atoms): 16 s on one H200.", "HSE06 relaxation in our DFT code, 12 runs (73 atoms): 15 to 27 s each on one H100.", "HSE06 search for a lower electronic state in our DFT code, 5 runs (73 atoms): 26 to 42 s each on one H100.", "r²SCAN+rVV10 search for a lower electronic state in our DFT code, 5 runs (73 atoms): 280 to 383 s each on 16 vCPUs (AMD EPYC 9755).", "screened hybrid single point in our DFT code (72 atoms): 26 s on one H200.", "screened hybrid single point with a search for a lower electronic state in our DFT code, 4 runs (73 atoms): 36 to 84 s each on one H100.", "rev-vdW-DF2 single point in our DFT code (72 atoms): 23 s on 16 vCPUs (AMD EPYC).", "rev-vdW-DF2 relaxation with a search for a lower electronic state in our DFT code, 4 runs (73 atoms): 122 to 307 s each on 16 vCPUs (AMD EPYC 9755, Intel Xeon 6975P-C).", "r²SCAN+rVV10 spin–orbit single point in our DFT code (72 atoms): 11 s on one H200.", "r²SCAN+rVV10 spin–orbit single point with a search for a lower electronic state in our DFT code, 4 runs (73 atoms): 16 to 28 s each on one H100."]}